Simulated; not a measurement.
{"formula": "ScAl2", "space_group": "Fd-3m", "property": "optical response and colour of a metal", "method": {"name": "r²SCAN", "program": "dft", "known_error": "In our tests on 21 metals, its reflectance near 633 nm missed the measured one by 4 percentage points in the median, but by 19 to 28 in copper, TiN and AuAl₂, and in an earlier test by 38 in VN."}, "notes": ["The spectrum is that of independent particles, without local fields or spin–orbit coupling. The free electrons' damping isn't calculated, but taken as 0.1 eV. The transitions between bands are smeared by 0.1 eV, and their lifetimes, which would smooth peaks and dips, are left out.", "A reflectance is a flat surface's at normal incidence, and the colour is that of its mirror reflection in daylight. They and ε are means over polarisations. The film is free-standing and has that mean ε, and the sunlight is AM1.5G. The sphere is far smaller than the wavelength, and a value for a range is a mean over photon energy.", "The lowest plasmon is taken as the first energy at which ε₁ rises through zero with an ε₂ under 2, or under 5 if that zero is sharp. The strongest peak of energy loss can lie far higher. Over 8 eV ε₁ often grazes zero, so the plasmon can be many eV wide, and another zero could have counted. Its energy hasn't been tested against measurement."], "caution": "The crystal's structure or ground state is in some doubt; see the notes after the results.", "structure": {"origin_choice": 2, "cell": {"a": 7.556}, "sites": [["Sc", "8a", 0.125, 0.125, 0.125], ["Al", "16d", 0.5, 0.5, 0.5]], "relaxed_in": "r²SCAN", "starting_structure": "a calculated one from the Materials Project"}, "values": {"unscreened_plasma_energy_of_free_electrons_eV": 4.17, "lowest_plasmon_eV": 15.14, "interband_onset_eV": null, "reflectance_percent": {"450 nm": 55, "550 nm": 64, "633 nm": 66, "650 nm": 64}, "permittivity_at_633_nm": {"ε1": -3.4, "ε2": 41}, "interband_ε2": {"0.5 eV": 49, "0.75 eV": 20, "1 eV": 21, "1.25 eV": 27, "1.5 eV": 34, "2 eV": 39, "3 eV": 13, "5 eV": 9.6}, "plasmonic_quality_−ε1/ε2_at_633_nm": 0.08, "colour_CIELAB": {"L*": 84, "a*": -2, "b*": 8, "C*": 8}, "sunlight_absorbed_by_an_opaque_piece_percent": 40, "daylight_through_a_10_nm_film_percent": 16, "absorption_of_a_small_sphere_in_water_um2_per_um3": {"400 to 700 nm": 14, "700 to 1350 nm": 3.7}, "mean_interband_ε2_from_800_to_2500_nm": 27}, "ground_state": {"method": "r²SCAN", "program": "dft", "energy_above_hull_meV_per_atom": 0, "magnetic_order": "none"}, "notes_on_the_results": {"notes": ["The mean ε₁ first rises through zero at 0.85 eV, but with an ε₂ of 22 that is too damped to count as a plasmon. The lowest zero that is sharp, or has little loss, is the plasmon at 15.14 eV.", "Up to 8 eV, the mean ε₂ of the transitions between bands has local peaks of 40 at 1.9 eV and 17 at 3.7 eV. It is already over 1 at 0.3 eV, the lowest energy that is looked at, so no onset is given. A clear window, in which it stays under 1 just above the plasmon, is looked for only where the plasmon lies under 5 eV.", "Between 0.5 and 5 eV, a small sphere of it in water absorbs with its most prominent peak at 3.24 eV, where its cross-section for each volume is 26 μm² per μm³ and ε is 0.02 + 13i. By 5 eV that cross-section has risen further, to 54. The sphere's plasmon needs ε₁ near −3.5 and a small ε₂.", "The remaining notes are on the crystal's structure and ground state.", "Learned potentials relaxed some other structures of this formula and put them higher, and DFT didn't calculate them, so one may still be lower."]}, "run_times": {"this_property": ["r²SCAN single point with independent-particle optics (6 atoms, 8×8×8 k-mesh, 43 empty bands): 41 s on 4 vCPUs (AMD EPYC)."]}}